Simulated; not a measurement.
{"formula": "Ca8IrAu2", "space_group": "Cm", "property": "Mössbauer parameters", "of": {"nucleus": "197Au"}, "method": {"name": "r²SCAN", "program": "dft", "known_error": "Those of linear gold(I) were 11 to 38% too small, and those of square-planar gold(III) up to 1.9 mm/s off, most of all where the measured one is near zero."}, "notes": ["Spin–orbit coupling is left out, which can move the gradients at and beside Ir and Au. In our tests it moved some heavy elements' by next to nothing, and Bi's in Bi₂Se₃ by over half.", "The line was fitted to shifts from −1.47 to +2.45 mm/s, so one outside that range may be further off."], "values": {"sites": {"Au": {"isomer_shift_mm_per_s": null, "quadrupole_splitting_mm_per_s": -2.1, "Vzz_1e21_V_per_m2": -18.1, "asymmetry": 0.77, "Vzz_axis": "at 77° to its shortest bond (to Ca)"}}}, "structure": {"cell": {"a": 8.562, "b": 13.378, "c": 6.616, "beta": 113.83}, "sites": [["Ca", "2a", 0, 0, 0], ["Ca", "2a", 0.3188, 0, 0.6306], ["Ca", "4b", 0.1374, 0.3115, 0.7719], ["Ca", "4b", 0.3718, 0.3744, 0.3858], ["Ca", "4b", 0.4415, 0.1342, 0.1597], ["Ir", "2a", 0.6524, 0, 0.0185], ["Au", "4b", 0.195, 0.1878, 0.3683]], "relaxed_in": "r²SCAN", "starting_structure": "a calculated one from the Alexandria database"}, "ground_state": {"method": "r²SCAN", "program": "dft", "energy_above_hull_meV_per_atom": 63, "magnetic_order": "none"}, "notes_on_the_results": {"notes": ["The parameters are for atoms at rest. Velocities are for the γ ray of 77.3 keV. The splitting has the sign of eQVzz, for the ground level's tabulated quadrupole moment Q of +547 mb (Stone, IAEA, INDC(NDS)-0833, 2021).", "At Au the isomer shift comes out as +7.07 mm/s.", "By Löwdin's projections in the DFT code, Au's d orbitals hold 9.68 electrons, and dxy + dx²−y² − (dxz + dyz)/2 − dz² is −0.03, with z along the axis of Vzz. These counts move charge from anions to cations, so they compare only between sites with like neighbours, and to about 0.03 electron. A positive imbalance makes Vzz more positive, but uneven p orbitals, which aren't counted, often outweigh it.", "The isomer shift is against a source in Pt, from the density at the nucleus by a straight line that is fitted to the measured shifts of 12 sites. It misses those by nearly a fifth of their range, so the shift isn't given as a value."]}, "run_times": {"this_property": ["r²SCAN single point with electric field gradients (11 atoms, 576 k-points): 5.7 min on 4 vCPUs (Intel Xeon).", "r²SCAN single point with electric field gradients on a coarser k-mesh as a check (11 atoms, 270 k-points): 3.7 min on 4 vCPUs (Intel Xeon).", "r²SCAN single point (11 atoms, 270 k-points): 32 s on 16 vCPUs (AMD EPYC).", "Together these used 46 vCPU-minutes."]}}